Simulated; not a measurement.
{"material": "amorphous SiO₂/largely crystalline HfO₂ with an oxide layer of 50% Dy and 50% Zr, at 3.6×10¹⁴ cations/cm²", "family": "thinner and thicker dipole layers between amorphous silica and largely crystalline hafnia", "design": {"dopant": "Dy", "codopant": "Zr", "share": 50, "cations": 4}, "added_cations_1e14_per_cm2": {"Dy": 1.81, "Zr": 1.81}, "method": "Learned potentials made this structure. NEP89 quenched the two films, and PET-MAD relaxed them, and then, with every mass set to 25 u, melted the middle of the stack at 5000 K, held it at 3200 K for 4.5 ps, cooled it to 1400 K in 9 ps and then to 100 K, and relaxed it. r²SCAN in our DFT code at 500 eV (PAW, Γ point, dipole correction) then relaxed it for up to 12 steps, towards 0.12 eV/Å. Atoms tagged 0 stayed where the potentials put them, and those tagged 2 moved as one body. The undoped stacks' and crystalline oxides' values were calculated beforehand in our DFT code, with the same PAW files. A threshold shift is the vacuum step of a blank, which is the same stack with a layer of HfO₂, less this stack's. The learned potential is poor for open 4f shells, so it melted Y in place of Dy, and only the DFT relaxation tells the two apart. There Dy is trivalent, with its 4f electrons held in the core, so their levels are left out of the gap. The blank's layer has as many cations as this one. What HSE06 adds to the blank is taken from a blank with eight. No cell was tested for whether bonds still join the silica to the hafnia.", "check_against_measurements": "At this dose the method failed its check. With La, Al and Y, mean shifts from the blank were 0.165 V off, where predicting no shift gives 0.166, though the three came out in the measured order. From the stack with no layer, which wasn't the check's zero, they were 0.05 V off. The measured values were interpolated or scaled from other doses, and the other elements and quantities are unchecked at this one. Measured with Dy alone, in other stacks: about −0.25 V from a 1 nm cap, of which an unknown share reached the interface (Van Elshocht et al., Journal of Vacuum Science and Technology B 27, 209, 2009). No measured shift was compared for Zr.", "limits": "There is no silicon channel, gate metal or fixed charge, and the layer was put at the interface by hand. The potentials have no explicit long-range electrostatics. PET-MAD's energies favour large dipoles more than r²SCAN's do, so it probably exaggerates differences between layers. The slab's free faces can set its gap. The melt's height is fixed by an assumed volume for each oxide, which the added thickness mostly repeats.", "note": "This is one small glass. Its step scatters from glass to glass by 0.6 to 1.2 V, depending on the layer, so only the mean of many is a prediction. A state's shares are as our DFT code divides it among the atoms, and another division would give other shares.", "caution": "Some of these results are doubtful; see the notes after them.", "zero_of_the_shifts": "The blank only adds HfO₂ to HfO₂, which should shift nothing, yet its vacuum step lies 0.21 ± 0.05 V from that of the stack with no layer, for an unknown cause. So the zero of these shifts is unsure by about that much, and those from the blank were mostly more negative than the measured ones. This layer's mean shift is negative from the blank and positive from the stack with no layer, so the calculation doesn't show which way it moves a threshold.", "threshold_shift_of_all_cells_V": {"mean": -0.064, "standard_error": 0.065, "cells": 128, "mean_from_the_stack_with_no_layer": 0.15}, "r2SCAN": {"vacuum_step_hafnia_less_silica_eV": -1.342, "slab_gap_eV": 4.294, "highest_filled_state_shares": {"O": 0.95, "Si": 0.01, "Hf": 0.03, "Dy": 0.01, "Zr": 0.0}, "lowest_empty_state_shares": {"O": 0.37, "Si": 0.0, "Hf": 0.55, "Dy": 0.0, "Zr": 0.08}, "threshold_shift_V": -1.029, "largest_force_left_eV_per_angstrom": 0.069, "dopants": {"Dy": {"effective_coordination_number": 5.36, "oxygen_bond_angstrom": 2.24, "share_of_its_oxygens_on_Si": 0.3, "share_of_its_oxygens_on_Hf": 0.8}, "Zr": {"effective_coordination_number": 4.47, "oxygen_bond_angstrom": 2.066, "share_of_its_oxygens_on_Si": 0.38, "share_of_its_oxygens_on_Hf": 0.5}}, "Si_O_Si_bridges": 43, "oxygens_on_one_Si": 10, "O_O_bonds": 0}, "structure_from_the_learned_potentials": {"cell_angstrom": [10.5, 10.5, 29.0], "elements": "O O Si O Si Si Si O O O O Si O O O O O O O Si O Si O Si O Si Si O O Si O Si O O O O O Si O O Si O Si Si O O Si O O O O Si Si O O O Si O Si O O O O O O O O Si O Si Si O O O O O Hf O O Hf Hf Hf O O Hf O O O O O Hf O O Hf Hf Hf Hf O O O O O Hf O Hf O O O Hf O O O O O O O Hf Hf Hf Hf Hf O Hf Hf O O O O O O Hf O O Hf O O O Hf O O Hf O O O O O Dy O O O O Zr O Zr Dy", "tags": "10101110010010010110101010010010010000111011101000000100111001110110001011212111111121122221121212111121122121122222111111212111111121111221111111111111111", "positions_angstrom": [[3.082, 1.596, 10.39], [4.858, 1.587, 7.968], [5.137, 7.015, 9.816], [4.294, 5.002, 7.046], [10.154, 4.089, 12.125], [2.603, 2.696, 11.54], [1.842, 8.357, 13.564], [9.667, 4.363, 6.45], [8.791, 8.791, 8.594], [1.075, 3.35, 11.636], [9.619, 6.216, 8.114], [8.195, 3.984, 7.071], [4.7, 6.114, 11.121], [8.882, 0.385, 5.499], [7.023, 5.058, 6.715], [9.094, 4.172, 10.909], [2.601, 3.229, 6.234], [2.816, 1.91, 12.902], [7.649, 1.959, 10.763], [2.325, 1.642, 6.335], [3.513, 0.838, 15.084], [7.65, 1.052, 6.345], [3.059, 7.525, 12.921], [9.894, 7.629, 8.85], [6.329, 6.07, 15.046], [5.708, 5.776, 7.303], [1.197, 8.036, 6.574], [1.707, 8.021, 15.162], [0.794, 8.129, 8.172], [0.125, 5.529, 7.02], [6.15, 8.108, 10.435], [8.999, 10.402, 8.6], [2.305, 1.253, 7.938], [0.347, 8.082, 12.92], [0.942, 1.291, 5.593], [7.701, 0.554, 7.897], [5.988, 5.991, 8.891], [3.509, 1.893, 8.845], [7.358, 9.981, 11.663], [8.322, 7.492, 12.092], [5.191, 4.562, 11.488], [0.524, 9.231, 5.722], [6.979, 8.428, 11.838], [2.357, 0.854, 13.995], [9.854, 2.888, 15.885], [8.339, 3.732, 8.668], [0.928, 2.825, 15.696], [3.242, 3.494, 8.855], [4.696, 9.592, 7.411], [5.389, 7.23, 6.641], [7.774, 2.646, 6.292], [4.857, 0.524, 6.71], [4.173, 8.086, 7.319], [9.255, 3.531, 13.369], [3.883, 7.493, 8.813], [3.593, 0.827, 5.726], [7.848, 3.456, 10.192], [5.762, 4.821, 12.989], [9.927, 7.16, 11.962], [1.544, 5.079, 7.68], [6.196, 0.616, 5.812], [9.245, 0.953, 12.699], [3.78, 3.809, 11.527], [10.226, 7.39, 10.4], [0.556, 6.672, 5.954], [9.376, 0.273, 10.115], [10.445, 5.673, 12.425], [10.387, 0.167, 6.079], [2.803, 8.039, 6.458], [2.924, 4.26, 7.45], [8.422, 0.661, 11.369], [10.269, 0.291, 7.69], [5.024, 2.719, 20.262], [8.484, 0.996, 20.673], [6.1, 4.477, 21.677], [10.186, 9.632, 17.974], [1.825, 6.224, 22.654], [5.04, 6.218, 20.282], [0.685, 0.849, 19.509], [1.487, 6.167, 19.071], [4.796, 6.648, 13.56], [3.791, 1.047, 17.01], [7.887, 10.252, 14.905], [8.506, 7.957, 20.683], [9.51, 0.975, 22.432], [7.723, 9.681, 18.958], [9.918, 2.681, 18.434], [6.098, 0.977, 21.684], [8.296, 2.725, 22.778], [3.154, 7.975, 22.615], [6.988, 6.229, 21.059], [2.732, 9.715, 17.14], [0.983, 1.498, 14.69], [1.825, 9.721, 22.657], [4.096, 7.974, 20.763], [6.988, 2.726, 21.059], [1.432, 2.731, 19.085], [8.294, 6.219, 22.774], [7.562, 6.261, 18.978], [0.449, 4.519, 19.532], [7.249, 2.618, 15.023], [0.58, 7.924, 19.487], [9.512, 4.475, 22.419], [2.038, 6.306, 17.172], [6.746, 2.53, 17.064], [3.15, 0.973, 22.605], [0.073, 2.717, 21.716], [3.755, 6.374, 15.216], [6.988, 9.727, 21.062], [8.487, 4.493, 20.663], [2.592, 6.216, 20.815], [8.293, 9.721, 22.785], [0.072, 6.222, 21.718], [0.072, 9.721, 21.727], [6.097, 7.977, 21.686], [0.785, 4.47, 23.492], [4.065, 4.47, 20.741], [4.099, 0.969, 20.785], [7.13, 9.739, 16.632], [8.971, 4.477, 18.675], [6.596, 6.499, 16.991], [4.785, 2.925, 16.836], [9.51, 7.975, 22.428], [9.127, 7.955, 18.696], [3.152, 4.477, 22.604], [3.124, 7.928, 18.881], [3.131, 1.091, 18.935], [5.497, 8.417, 16.536], [8.236, 1.055, 17.012], [5.719, 0.628, 17.22], [3.53, 7.782, 16.766], [8.073, 7.964, 16.929], [0.785, 0.975, 23.501], [9.241, 0.782, 18.763], [9.985, 6.16, 17.846], [5.978, 8.135, 13.061], [2.937, 4.377, 18.889], [1.824, 2.722, 22.652], [0.784, 7.969, 23.499], [5.067, 9.728, 20.216], [1.66, 9.631, 18.889], [7.383, 2.886, 18.978], [1.56, 4.25, 15.245], [2.552, 2.722, 20.828], [2.587, 9.702, 20.782], [9.039, 5.899, 14.904], [0.481, 6.224, 15.568], [2.046, 9.946, 13.332], [6.355, 4.038, 10.521], [7.529, 4.528, 16.866], [1.911, 2.469, 17.012], [8.892, 1.471, 14.606], [4.767, 6.145, 17.548], [7.7, 4.638, 14.547], [3.447, 4.606, 16.654]]}, "structure_after_r2SCAN": {"cell_angstrom": [10.5, 10.5, 29.0], "elements": "O O Si O Si Si Si O O O O Si O O O O O O O Si O Si O Si O Si Si O O Si O Si O O O O O Si O O Si O Si Si O O Si O O O O Si Si O O O Si O Si O O O O O O O O Si O Si Si O O O O O Hf O O Hf Hf Hf O O Hf O O O O O Hf O O Hf Hf Hf Hf O O O O O Hf O Hf O O O Hf O O O O O O O Hf Hf Hf Hf Hf O Hf Hf O O O O O O Hf O O Hf O O O Hf O O Hf O O O O O Dy O O O O Zr O Zr Dy", "tags": "10101110010010010110101010010010010000111011101000000100111001110110001011212111111121122221121212111121122121122222111111212111111121111221111111111111111", "positions_angstrom": [[3.104, 1.603, 10.398], [4.858, 1.587, 7.968], [5.142, 7.018, 9.818], [4.294, 5.002, 7.046], [10.161, 4.085, 12.113], [2.61, 2.706, 11.54], [1.873, 8.428, 13.585], [9.667, 4.363, 6.45], [8.791, 8.791, 8.594], [1.072, 3.337, 11.621], [9.619, 6.216, 8.114], [8.195, 3.984, 7.071], [4.684, 6.127, 11.116], [8.882, 0.385, 5.499], [7.023, 5.058, 6.715], [9.079, 4.134, 10.92], [2.601, 3.229, 6.234], [2.823, 1.956, 12.923], [7.612, 1.945, 10.733], [2.325, 1.642, 6.335], [3.481, 0.875, 15.12], [7.65, 1.052, 6.345], [3.122, 7.635, 12.957], [9.894, 7.629, 8.85], [6.363, 6.124, 15.072], [5.708, 5.776, 7.303], [1.197, 8.036, 6.574], [1.764, 8.123, 15.189], [0.794, 8.129, 8.172], [0.125, 5.529, 7.02], [6.179, 8.091, 10.431], [8.999, 10.402, 8.6], [2.305, 1.253, 7.938], [0.39, 8.041, 12.96], [0.942, 1.291, 5.593], [7.701, 0.554, 7.897], [5.988, 5.991, 8.891], [3.509, 1.893, 8.845], [7.4, 9.967, 11.645], [8.356, 7.484, 12.086], [5.183, 4.586, 11.498], [0.524, 9.231, 5.722], [7.014, 8.42, 11.829], [2.331, 0.919, 14.021], [9.849, 3.005, 15.911], [8.339, 3.732, 8.668], [0.925, 2.925, 15.731], [3.242, 3.494, 8.855], [4.696, 9.592, 7.411], [5.389, 7.23, 6.641], [7.774, 2.646, 6.292], [4.857, 0.524, 6.71], [4.173, 8.086, 7.319], [9.285, 3.576, 13.393], [3.883, 7.493, 8.813], [3.593, 0.827, 5.726], [7.828, 3.449, 10.189], [5.752, 4.858, 12.998], [9.96, 7.163, 11.959], [1.544, 5.079, 7.68], [6.196, 0.616, 5.812], [9.222, 1.025, 12.696], [3.775, 3.829, 11.534], [10.253, 7.426, 10.399], [0.556, 6.672, 5.954], [9.388, 0.293, 10.109], [10.467, 5.667, 12.366], [10.387, 0.167, 6.079], [2.803, 8.039, 6.458], [2.924, 4.26, 7.45], [8.424, 0.679, 11.361], [10.269, 0.291, 7.69], [5.043, 2.79, 20.299], [8.498, 1.077, 20.71], [6.114, 4.547, 21.71], [10.211, 9.717, 18.013], [1.839, 6.293, 22.687], [5.062, 6.286, 20.317], [0.699, 0.932, 19.555], [1.513, 6.251, 19.105], [4.828, 6.682, 13.595], [3.81, 1.126, 17.038], [7.896, 10.333, 14.915], [8.521, 8.026, 20.718], [9.524, 1.045, 22.465], [7.745, 9.76, 18.998], [9.949, 2.765, 18.465], [6.112, 1.047, 21.718], [8.31, 2.794, 22.812], [3.168, 8.045, 22.648], [7.002, 6.299, 21.092], [2.771, 9.785, 17.203], [0.972, 1.595, 14.719], [1.839, 9.791, 22.691], [4.112, 8.04, 20.802], [7.002, 2.796, 21.092], [1.447, 2.813, 19.124], [8.308, 6.289, 22.807], [7.585, 6.338, 19.01], [0.465, 4.606, 19.578], [7.276, 2.692, 15.054], [0.598, 8.005, 19.536], [9.526, 4.545, 22.452], [2.064, 6.395, 17.206], [6.764, 2.601, 17.082], [3.164, 1.043, 22.638], [0.087, 2.787, 21.749], [3.78, 6.423, 15.246], [7.002, 9.797, 21.095], [8.5, 4.56, 20.695], [2.613, 6.286, 20.856], [8.307, 9.791, 22.818], [0.086, 6.292, 21.751], [0.086, 9.791, 21.76], [6.111, 8.047, 21.719], [0.799, 4.54, 23.525], [4.083, 4.54, 20.782], [4.115, 1.039, 20.823], [7.149, 9.809, 16.64], [8.996, 4.556, 18.705], [6.622, 6.57, 17.021], [4.807, 2.995, 16.876], [9.524, 8.045, 22.461], [9.151, 8.036, 18.733], [3.166, 4.547, 22.637], [3.144, 7.991, 18.923], [3.152, 1.173, 18.962], [5.522, 8.483, 16.537], [8.262, 1.124, 17.036], [5.738, 0.698, 17.222], [3.566, 7.857, 16.8], [8.098, 8.044, 16.964], [0.798, 1.045, 23.534], [9.256, 0.87, 18.796], [10.019, 6.243, 17.879], [6.026, 8.139, 13.061], [2.955, 4.46, 18.918], [1.838, 2.792, 22.685], [0.798, 8.039, 23.532], [5.086, 9.797, 20.246], [1.677, 9.714, 18.93], [7.406, 2.948, 19.002], [1.576, 4.345, 15.287], [2.572, 2.798, 20.863], [2.606, 9.777, 20.819], [9.091, 5.976, 14.909], [0.537, 6.328, 15.59], [1.967, 10.028, 13.343], [6.35, 4.056, 10.536], [7.569, 4.606, 16.897], [1.913, 2.556, 17.04], [8.911, 1.543, 14.617], [4.795, 6.228, 17.576], [7.76, 4.712, 14.587], [3.464, 4.682, 16.697]]}, "notes_on_the_results": {"known_limit": "Where our DFT code holds a lanthanide's 4f shell in the core, it uses pslibrary's PAW files with an added f projector. That projector was set by agreement with VASP, so a repeat in VASP isn't wholly independent. "}, "run_times": ["melt and quench of 2 cells with the learned potential PET-MAD, 64 runs (155 atoms): 1,913 to 5,503 s each on 4 vCPUs (AMD EPYC, Intel Xeon).", "r²SCAN relaxation in our DFT code, 128 runs (155 atoms): 96 to 713 s each on 16 vCPUs (AMD EPYC, Intel Xeon).", "HSE06 single point in our DFT code, 4 runs (155 atoms): 552 to 812 s each on 16 vCPUs (AMD EPYC)."]}